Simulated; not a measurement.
{"formula": "C10H8Cl2O4", "space_group": "P-1", "property": "electric field gradients and quadrupole couplings", "method": {"name": "r²SCAN+rVV10", "program": "dft", "known_error": "In our tests on 74 crystals, 83 quadrupole couplings of various elements lay typically 10% from the measured ones, and within 25% four times in five, though small ones can be far off."}, "notes": ["The gradients are for atoms at rest. Vzz is the tensor's principal value of largest size. A coupling is the size of eQVzz/h, for the isotope's tabulated quadrupole moment Q (Stone, IAEA, INDC(NDS)-0833, 2021). A site's number counts its element's sites in the structure's order.", "Our tests had no ²H. Where water or a CH₃, NH₃ or NH₄ group turns, a measured coupling is an average, and can be far smaller.", "The remaining notes are on the crystal's structure and ground state.", "In a crystal of molecules, the gap in r²SCAN+rVV10 was typically 35 to 45% narrower than by G₀W₀ in our tests."], "caution": "Some of these results are doubtful; see the notes after them.", "structure": {"cell": {"a": 6.907, "b": 7.594, "c": 10.458, "alpha": 97.47, "beta": 110.09, "gamma": 88.15}, "sites": [["C", "2i", 0.1765, 0.2165, 0.2426], ["C", "2i", 0.1788, 0.6917, 0.1278], ["C", "2i", 0.2086, 0.2945, 0.3876], ["C", "2i", 0.2072, 0.1758, 0.4777], ["C", "2i", 0.2414, 0.6166, 0.3487], ["C", "2i", 0.2398, 0.4763, 0.435], ["C", "2i", 0.2395, 0.2357, 0.6147], ["C", "2i", 0.2715, 0.5355, 0.5726], ["C", "2i", 0.2733, 0.4165, 0.6626], ["C", "2i", 0.3349, 0.151, 0.0767], ["H", "2i", 0.0794, 0.7998, 0.145], ["H", "2i", 0.1176, 0.626, 0.0232], ["H", "2i", 0.1879, 0.0349, 0.4429], ["H", "2i", 0.2465, 0.0273, 0.0388], ["H", "2i", 0.2592, 0.2533, 0.0133], ["H", "2i", 0.2969, 0.6759, 0.6087], ["H", "2i", 0.3338, 0.7437, 0.1498], ["H", "2i", 0.4922, 0.1351, 0.0777], ["O", "2i", 0.0121, 0.1601, 0.1618], ["O", "2i", 0.1851, 0.5574, 0.2148], ["O", "2i", 0.287, 0.7706, 0.3949], ["O", "2i", 0.3527, 0.2098, 0.217], ["Cl", "2i", 0.237, 0.084, 0.7226], ["Cl", "2i", 0.3187, 0.4941, 0.8328]], "relaxed_in": "r²SCAN+rVV10", "starting_structure": "a measured one from the Crystallography Open Database"}, "values": {"sites": {"C1": {"Vzz_1e21_V_per_m2": 3.3, "asymmetry": 0.92}, "C2": {"Vzz_1e21_V_per_m2": 5.13, "asymmetry": 0.05}, "C3": {"Vzz_1e21_V_per_m2": 2.26, "asymmetry": 0.45}, "C4": {"Vzz_1e21_V_per_m2": 2.77, "asymmetry": 0.46}, "C5": {"Vzz_1e21_V_per_m2": -3.19, "asymmetry": 0.94}, "C6": {"Vzz_1e21_V_per_m2": 1.72, "asymmetry": 0.64}, "C7": {"Vzz_1e21_V_per_m2": -3.1, "asymmetry": 0.63}, "C8": {"Vzz_1e21_V_per_m2": 3.01, "asymmetry": 0.31}, "C9": {"Vzz_1e21_V_per_m2": -2.96, "asymmetry": 0.88}, "C10": {"Vzz_1e21_V_per_m2": 5.0, "asymmetry": 0.05}, "H1": {"Vzz_1e21_V_per_m2": 2.71, "asymmetry": 0.09, "isotope": "2H", "quadrupole_coupling_size_MHz": 0.187, "highest_NQR_line_MHz": 0.145}, "H2": {"Vzz_1e21_V_per_m2": 2.79, "asymmetry": 0.08, "isotope": "2H", "quadrupole_coupling_size_MHz": 0.193, "highest_NQR_line_MHz": 0.148}, "H3": {"Vzz_1e21_V_per_m2": 2.73, "asymmetry": 0.09, "isotope": "2H", "quadrupole_coupling_size_MHz": 0.189, "highest_NQR_line_MHz": 0.146}, "H4": {"Vzz_1e21_V_per_m2": 2.71, "asymmetry": 0.09, "isotope": "2H", "quadrupole_coupling_size_MHz": 0.187, "highest_NQR_line_MHz": 0.145}, "H5": {"Vzz_1e21_V_per_m2": 2.76, "asymmetry": 0.09, "isotope": "2H", "quadrupole_coupling_size_MHz": 0.191, "highest_NQR_line_MHz": 0.147}, "H6": {"Vzz_1e21_V_per_m2": 2.81, "asymmetry": 0.06, "isotope": "2H", "quadrupole_coupling_size_MHz": 0.194, "highest_NQR_line_MHz": 0.148}, "H7": {"Vzz_1e21_V_per_m2": 2.74, "asymmetry": 0.1, "isotope": "2H", "quadrupole_coupling_size_MHz": 0.189, "highest_NQR_line_MHz": 0.147}, "H8": {"Vzz_1e21_V_per_m2": 2.81, "asymmetry": 0.09, "isotope": "2H", "quadrupole_coupling_size_MHz": 0.194, "highest_NQR_line_MHz": 0.15}, "O1": {"Vzz_1e21_V_per_m2": -14.8, "asymmetry": 0.03, "isotope": "17O", "quadrupole_coupling_size_MHz": 9.15, "highest_NQR_line_MHz": 2.74}, "O2": {"Vzz_1e21_V_per_m2": 15.5, "asymmetry": 0.39, "isotope": "17O", "quadrupole_coupling_size_MHz": 9.59, "highest_NQR_line_MHz": 2.8}, "O3": {"Vzz_1e21_V_per_m2": -14.8, "asymmetry": 0.01, "isotope": "17O", "quadrupole_coupling_size_MHz": 9.19, "highest_NQR_line_MHz": 2.76}, "O4": {"Vzz_1e21_V_per_m2": 15.6, "asymmetry": 0.4, "isotope": "17O", "quadrupole_coupling_size_MHz": 9.63, "highest_NQR_line_MHz": 2.81}, "Cl1": {"Vzz_1e21_V_per_m2": 36.0, "asymmetry": 0.16, "Vzz_axis": "towards a neighbouring C", "isotope": "35Cl", "quadrupole_coupling_size_MHz": 71.1, "highest_NQR_line_MHz": 35.7}, "Cl2": {"Vzz_1e21_V_per_m2": 36.3, "asymmetry": 0.15, "Vzz_axis": "towards a neighbouring C", "isotope": "35Cl", "quadrupole_coupling_size_MHz": 71.7, "highest_NQR_line_MHz": 36.0}}}, "ground_state": {"method": "r²SCAN+rVV10", "program": "dft", "energy_above_hull_meV_per_atom": 263, "magnetic_order": "none"}, "notes_on_the_results": {"notes": ["By Löwdin's projections, Cl1's p orbital along the axis of Vzz holds 1.25 electrons, and the two across it 1.92 each on average; Cl2's p orbital along the axis of Vzz holds 1.26 electrons, and the two across it 1.93 each on average. These counts move charge from anions to cations, so they compare only between sites with like neighbours, and to about 0.03 electron. In our tests such counts followed large changes of a gradient, but not always those of about 10%.", "Where the asymmetry is near 1, Vzz's sign and axis say little.", "The remaining notes are on the crystal's structure and ground state.", "Its volume ends 9% smaller than in the measured structure from which it began. The calculation leaves out thermal and zero-point expansion."]}, "run_times": {"this_property": ["r²SCAN+rVV10 single point with electric field gradients (48 atoms, 90 k-points): 13 s on 16 vCPUs (AMD EPYC).", "r²SCAN+rVV10 single point (48 atoms, 90 k-points): 46 s on 16 vCPUs (Intel Xeon).", "Together these used 16 vCPU-minutes."]}}